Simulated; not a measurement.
{"formula": "TiMoB", "space_group": "Cmcm", "property": "electric field gradients and quadrupole couplings", "method": {"name": "r²SCAN", "program": "dft", "known_error": "In our tests on 74 crystals, 83 quadrupole couplings of various elements lay typically 10% from the measured ones, and within 25% four times in five, though small ones can be far off."}, "notes": ["The gradients are for atoms at rest. Vzz is the tensor's principal value of largest size. A coupling is the size of eQVzz/h, for the isotope's tabulated quadrupole moment Q (Stone, IAEA, INDC(NDS)-0833, 2021)."], "caution": "Some of these results are doubtful; see the notes after them.", "values": {"sites": {"Ti": {"Vzz_1e21_V_per_m2": 1.13, "asymmetry": 0.07, "isotope": "49Ti", "quadrupole_coupling_size_MHz": 6.72, "highest_NQR_line_MHz": 1.44}, "Mo": {"Vzz_1e21_V_per_m2": -2.42, "asymmetry": 0.92, "isotope": "95Mo", "quadrupole_coupling_size_MHz": 1.28, "highest_NQR_line_MHz": 0.344}, "B": {"Vzz_1e21_V_per_m2": 0.04}}}, "structure": {"cell": {"a": 3.202, "b": 14.773, "c": 3.083}, "sites": [["Ti", "4c", 0, 0.086, 0.25], ["Mo", "4c", 0, 0.2991, 0.25], ["B", "4c", 0, 0.4681, 0.25]], "relaxed_in": "r²SCAN", "starting_structure": "a calculated one from the Alexandria database"}, "ground_state": {"method": "r²SCAN", "program": "dft", "energy_above_hull_meV_per_atom": 3, "magnetic_order": "none"}, "notes_on_the_results": {"notes": ["By Löwdin's projections, B's p orbital along the axis of Vzz holds 0.85 electrons, and the two across it 0.95 each on average. These counts move charge from anions to cations, so they compare only between sites with like neighbours, and to about 0.03 electron. In our tests an imbalance of under 0.2 electron followed the gradient poorly.", "At Ti and Mo, a coarser mesh of k-points may change the gradient by up to a quarter, or by 0.04 × 10²¹ V/m² where it is small.", "At B the asymmetry comes out as 0.09, with Vzz along c, and 11B's coupling and highest NQR line as 0.036 and 0.018 MHz. Only Vzz is given as a value, and it shows only that the gradient is near zero, since in a metal so small a one may be mostly the k-mesh's noise.", "Where the asymmetry is near 1, Vzz's sign and axis say little."]}, "run_times": {"this_property": ["r²SCAN single point with electric field gradients (6 atoms, 5,400 k-points): 11 s on 16 vCPUs (AMD EPYC).", "r²SCAN single point with electric field gradients (6 atoms, 2,700 k-points): 23 s on 4 vCPUs (AMD EPYC).", "r²SCAN single point (6 atoms, 1,200 k-points): 18 s on 4 vCPUs (AMD EPYC).", "Together these used 5.7 vCPU-minutes."]}}